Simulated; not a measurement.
{"formula": "Cu3(AsO4)2", "space_group": "P2_1/c", "property": "refractive index and optical absorption", "method": {"name": "r²SCAN by independent particles, moved to HSE06's gap, without excitons, local fields, phonons or spin–orbit coupling", "program": "dft", "known_error": "We have no test on magnets, and in our tests on 54 other crystals with direct gaps over 1.2 eV, it missed the refractive index measured below the gap by 3% on average."}, "notes": ["The onsets share the error of HSE06's gap. In our tests on nine magnetic oxides of copper, HSE06's gap was always wider than the measured one, by 1.4 eV on average.", "The remaining notes are on the crystal's structure and ground state.", "A crystal with this formula and space group has been made, but this one began from another, predicted structure, and needn't have the same arrangement of atoms.", "r²SCAN can choose the wrong magnetic order, or give one to a crystal that really has none."], "caution": "Some of these results are doubtful; see the notes after them.", "values": {"refractive_index_at_long_wavelengths": 1.96, "electronic_permittivity": 3.85, "refractive_index_at_589_nm": 2.02, "refractive_index_at_589_nm_by_polarisation": {"at 43° from c": 1.88, "along b": 2.08, "at 23° from a": 2.08}, "birefringence_at_long_wavelengths": 0.174, "birefringence_at_589_nm": 0.203, "abbe_number": 22, "onset_of_direct_absorption_at_1_per_μm_eV": 3.9, "onset_above_band_gap_eV": 0.03, "onset_of_direct_absorption_at_10_per_μm_eV": 4.01, "direct_absorption_at_589_nm_per_μm": 0, "efficiency_of_an_ideal_solar_cell_0.5_μm_thick_by_direct_absorption_percent": 0.1}, "measured": ["Measured: refractive index 1.9 (lammerite, at 589 nm)."], "structure": {"cell": {"a": 6.2, "b": 7.821, "c": 6.438, "beta": 109.94}, "sites": [["Cu", "2a", 0, 0, 0], ["Cu", "4e", 0.2687, 0.2373, 0.3912], ["As", "4e", 0.2573, 0.6153, 0.1459], ["O", "4e", 0.028, 0.7436, 0.5592], ["O", "4e", 0.2296, 0.01, 0.8547], ["O", "4e", 0.2493, 0.5038, 0.9216], ["O", "4e", 0.4983, 0.2287, 0.2518]], "relaxed_in": "r²SCAN", "starting_structure": "a calculated one from the Alexandria database"}, "ground_state": {"method": "r²SCAN", "program": "dft", "energy_above_hull_meV_per_atom": 16, "magnetic_order": "antiferromagnetic"}, "notes_on_the_results": {"notes": ["Every transition is moved up by 2.50 eV, which makes the least direct gap 3.87 eV, as in HSE06. That is also its band gap.", "The transition across r²SCAN's least direct gap is forbidden or nearly so: its Kane energy 2|p|²/m is under 0.01 eV. No transition at that point up to 3.0 eV higher has a mean Kane energy of 1 eV.", "The polarisations' onsets lie close together: their spread, from where one reaches 1 per μm to where all do, is 0.03 eV.", "Up to 11 eV, the mean ε₂, smoothed by 0.1 eV, has peaks of 2.7 at 4.6 eV and 2.9 at 7.9 eV.", "The shift exceeds the gap that it corrects, so the strength of the absorption near the edge is uncertain. Where that absorption is strong, the index is uncertain too, even at long wavelengths. In a magnet one shift for all transitions is crude, and those within an ion's own shell, which colour many such crystals, are missing. Its magnetic order, with its orbitals, has less symmetry than the given structure, and so adds to any difference between polarisations. Domains, or warmth, would average that part out. Local fields, which are strong in a molecule or a molecular ion, would lower the index most along its bonds, and can halve the birefringence.", "The remaining notes are on the crystal's structure and ground state.", "The crystal lies 16 meV per atom above another structure of this formula, one from the Materials Project in space group P-1.", "Without a U, the gap in r²SCAN of a compound with moments on an open d shell can be several times too narrow."]}, "run_times": {"this_property": ["HSE06 single point with band energies (52 atoms, 12 k-points, bands at 8 k-points, spin-polarised): 3.5 min on 32 vCPUs (Intel Xeon).", "r²SCAN single point with independent-particle optics (52 atoms, 72 k-points, 36-point k-mesh for the optics, 405 bands, k·p interpolation between the k-points, spin-polarised): 7.5 min on 16 vCPUs (Intel Xeon).", "r²SCAN single point with independent-particle optics (52 atoms, 72 k-points, 1 k-point for the optics, 64 empty bands, spin-polarised): 5.2 min on 16 vCPUs (Intel Xeon).", "Together these used 5.2 vCPU-hours."]}}